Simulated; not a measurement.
{"formula": "(H3O)HSO4", "space_group": "P2_12_12_1", "property": "effective masses", "method": {"name": "r²SCAN+rVV10 without spin–orbit coupling or phonons, as the bare bands' conductivity masses, averaged over each edge's carriers at 300 K", "program": "The DFT code and BoltzTraP2 26.3.1"}, "notes": ["A carrier's mass is the harmonic mean over directions.", "The distance to the next band is the least at one k-point, among the states within 0.1 eV of the edge.", "Values are capped at 50 mₑ. A heavier mass is only rough, and the interpolation's noise can make it far too light.", "Coordinates of k are in the reciprocal axes of the conventional cell.", "The remaining notes are on the crystal's structure and ground state.", "In a crystal of molecules, the gap in r²SCAN+rVV10 was typically 35 to 45% narrower than by G₀W₀ in our tests."], "caution": "Some of these results are doubtful; see the notes after them.", "structure": {"cell": {"a": 6.904, "b": 6.402, "c": 7.901}, "sites": [["H", "4a", 0.1222, 0.0453, 0.4722], ["H", "4a", 0.138, 0.6497, 0.6819], ["H", "4a", 0.152, -0.0048, 0.0366], ["H", "4a", 0.1964, 0.1324, 0.6626], ["S", "4a", 0.1755, 0.5504, 0.3146], ["O", "4a", 0.0415, 0.5549, 0.174], ["O", "4a", 0.08, 0.52, 0.4784], ["O", "4a", 0.2083, 0.0199, 0.5708], ["O", "4a", 0.1933, 0.2697, 0.816], ["O", "4a", 0.1939, 0.6495, 0.7968]], "relaxed_in": "r²SCAN+rVV10", "starting_structure": "a calculated one from the Materials Project"}, "values": {"electron_mass_mₑ": 0.52, "electron_masses_by_direction_mₑ": {"along c": 0.51, "along a": 0.52, "along b": 0.54}, "electron_density_of_states_mass_mₑ": 0.52, "effective_density_of_conduction_states_at_300_K_per_cm3": 9.3e+18, "conduction_bottom_at": "Γ", "distance_to_the_next_conduction_band_eV": 2.11, "hole_mass_mₑ": 14, "hole_masses_by_direction_mₑ": {"along c": 7.9, "along a": 14, "along b": "over 50"}, "hole_density_of_states_mass_mₑ": 18, "effective_density_of_valence_states_at_300_K_per_cm3": 1.9e+21, "valence_top_at": "near k = (0.39, 0, 0)", "distance_to_the_next_valence_band_eV": 0.0}, "ground_state": {"method": "r²SCAN+rVV10", "program": "dft", "energy_above_hull_meV_per_atom": 0, "magnetic_order": "none"}, "notes_on_the_results": {"notes": ["Holes, whose edge lies at a point near k = (0.39, 0, 0): 7.92 mₑ along c, 13.9 along a and 55 along b, with a harmonic mean of 13.8. Their density-of-states mass, with all bands and valleys, is 17.6 mₑ. At the edge's own wavevector, the next band lies 0.03 eV lower. Among the states within 0.1 eV of the edge, that vertical distance falls to zero."], "on_the_method": {"known_error": "We have no test on crystals of molecules or on bands as narrow as its holes', whose masses depend strongly on the functional, and whose real carriers often hop as small polarons."}}, "run_times": {"this_property": ["r²SCAN+rVV10 single point with band energies, 6 runs (40 atoms, 36 k-points): from 8 s (bands at 1 k-point) to 76 s (bands at 320 k-points) on 16 vCPUs, summing to 3.8 min.", "BoltzTraP2, band interpolation and Boltzmann transport (40 atoms, 9 bands, 304 irreducible k-points): 6 s on 4 vCPUs (AMD EPYC).", "Together these used 60 vCPU-minutes."]}}